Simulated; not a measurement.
{"formula": "La2Pd3ZnSb4", "space_group": "P-4m2", "property": "orbital make-up of the electronic states", "method": {"name": "r²SCAN, with Löwdin's projections of the states", "program": "our DFT code", "known_error": "In our tests on 61 crystals, our DFT code and VASP agreed within 0.05 eV on a centre and 1 point on a share nine times in ten, but another choice of orbitals often changes a share by 10 to 60% of itself, and typically moves a centre by 0.1 eV, or by 0.3 for an early metal's d and 0.7 for a metal's p."}, "notes": ["Our DFT code projects the states on free atoms' orbitals, made orthogonal by Löwdin's method, and our own script averages over energy, so counts and shares are approximate.", "A shell's centre is the mean energy of the middle 80% of its filled states, over all its element's atoms, and its marks are the means around their 10% and 90% points. Its count includes its share of the bonds, so a formally empty shell has one too.", "In our tests against measurement (in arXiv:1505.05245 and arXiv:2007.11150), r²SCAN put the d states of Zn and Cd 1.6 to 3.2 eV too high.", "Energies are from the Fermi level, and states are counted down to −12 eV, or −17 for La 5d, Zn 3d, Sb 5s and Sb 5p. A shell may have gaps between its marks, so its centre is a mean and needn't be a level. Weight in a distant band can pull a mark far out, and the centre too.", "Densities of states are of both spins, and are converged to about 5%, except beside narrow peaks and in dips. Those at the Fermi level are averaged over about 0.1 eV, so beside a steep edge they take in its tail.", "The rest of the states lies in shells that aren't named, such as most elements' outer s, or in no orbital, as between the atoms. Most metals' empty p shells aren't projected on, so their neighbours' counts and shares take in part of that weight.", "The d shell of La is wide enough to take in part of the neighbours' states, so its weight in the filled states and at the Fermi level can be too high.", "The f shell of La is empty in the free atom, so its count is mixed in from other states, and its weight in the filled states and at the Fermi level depends much on the projection.", "These states are calculated without spin–orbit coupling, which would split Sb 5p."], "structure": {"cell": {"a": 4.556, "c": 11.14}, "sites": [["La", "2g", 0, 0.5, 0.2443], ["Pd", "1a", 0, 0, 0], ["Pd", "2g", 0, 0.5, 0.6323], ["Zn", "1b", 0.5, 0.5, 0], ["Sb", "1c", 0.5, 0.5, 0.5], ["Sb", "1d", 0, 0, 0.5], ["Sb", "2g", 0, 0.5, 0.8658]], "relaxed_in": "r²SCAN", "starting_structure": "a calculated one from the Alexandria database"}, "values": {"filled_shells": {"La 5d": {"electrons_per_atom": 2.1, "centre_eV": -2.72, "lower_mark_eV": null, "upper_mark_eV": -0.5}, "La 4f": {"electrons_per_atom": 0.2, "centre_eV": -1.71, "lower_mark_eV": -4.9, "upper_mark_eV": -0.2}, "Pd 4d": {"electrons_per_atom": 9.4, "centre_eV": -3.59, "lower_mark_eV": -5.1, "upper_mark_eV": -1.9}, "Zn 3d": {"electrons_per_atom": 10.0, "centre_eV": -8.15, "lower_mark_eV": -8.2, "upper_mark_eV": -8.0}, "Sb 5s": {"electrons_per_atom": 1.6, "centre_eV": -10.06, "lower_mark_eV": -11.6, "upper_mark_eV": -4.0}, "Sb 5p": {"electrons_per_atom": 3.6, "centre_eV": -3.75, "lower_mark_eV": -6.3, "upper_mark_eV": -1.0}}, "states_at_the_fermi_level_per_eV_per_atom": 0.27, "mean_states_per_eV_per_atom_in_ranges_from_the_fermi_level": {"−1.5 to 0 eV": 0.4, "−0.3 to 0 eV": 0.31, "0 to 0.3 eV": 0.31, "0 to 1.5 eV": 0.98}, "shares_at_the_fermi_level_percent": {"Sb 5p": 39, "La 5d": 21, "Pd 4d": 21, "La 4f": 7, "Sb 5s": 6, "the rest": 7}, "states_at_the_fermi_level_per_eV_per_atom_of_its_element": {"La 5d": 0.28, "La 4f": 0.092, "Pd 4d": 0.18, "Zn 3d": 0.008, "Sb 5s": 0.037, "Sb 5p": 0.26}}, "ground_state": {"method": "r²SCAN", "program": "our DFT code", "energy_above_hull_meV_per_atom": 69, "magnetic_order": "none"}, "notes_on_the_results": {"notes": ["Part of La 5d lies far down, among the s bands, which pull its lower mark down to −7.9 eV, so that isn't given as a value.", "Within 1.5 eV of the Fermi level the density of states, per eV and atom and averaged over about 0.1 eV, is highest (5.87) at the upper end of that range. Within 1.5 eV of the Fermi level it is lowest (0.16) at +0.45 eV."]}, "run_times": {"this_property": ["Our DFT code, r²SCAN single point with density of states (10 atoms, 256 k-points, 1,350-point k-mesh for the density of states): 47 s on 16 vCPUs (AMD EPYC)."]}}